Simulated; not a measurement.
{"formula": "TiFe6P4", "space_group": "P-6m2", "property": "magnetic ground state among collinear orders", "method": {"name": "r²SCAN", "program": "dft", "known_error": "On metals of V to Ni other than oxides and halides in our tests, it told rightly whether a magnet has a net moment or is an antiferromagnet in 82 of 96, made strong magnets' net moments 14% too large on average, and gave moments to 13 of 22 that have no magnetic order. Its competing phases and elements may have used any of our builds. Put on one zero, their energies agreed within 0.13 meV per atom in nine of ten, but about one magnetic run in fifty ended in another state."}, "notes": ["The moments are spins alone, and a site's is that within a sphere whose radius is about 0.4 of its atom's shortest bond.", "A label such as Fe1 counts that element's sites, in the structure's order.", "r²SCAN puts the magnetic metals Cr, Fe and Co too low in energy beside many of their compounds, so one that has been made can seem unstable, most of all where that element is among its competing phases.", "Plain r²SCAN's moments in the antiferromagnetic metals that we tested were about right where the measured ones are large, but 1 to 2 μB too high where those are about 2 μB or less. Plain r²SCAN also gives moments, small or large, to many metals that have no magnetic order."], "caution": "Some of these results are doubtful; see the notes after them.", "values": {"magnetic_order": "antiferromagnetic", "kind_of_order_is_decided_in_this_method": true, "net_moment_μB_per_formula_unit": 0.0, "site_moments_μB": {"Ti": [0.37, -0.37], "Fe1": [2.12, -2.12], "Fe2": [1.22, -1.22], "P1": [0.03, -0.03]}, "list_of_orders": [{"order": "the ground state's order (spins opposed in none of the Fe2–Fe2 pairs at 2.60 Å and half of the Fe1–Fe2 pairs at 2.69 Å)", "energy_meV_per_magnetic_atom": -11.6}, {"order": "spins opposed in none of the Fe2–Fe2 pairs at 2.60 Å and all of the Fe1–Fe2 pairs at 2.69 Å", "energy_meV_per_magnetic_atom": 0}, {"order": "spins opposed in none of the Fe2–Fe2 pairs at 2.60 Å and 2/3 of the Fe1–Fe2 pairs at 2.69 Å", "energy_meV_per_magnetic_atom": 9.3}]}, "structure": {"cell": {"a": 6.518, "c": 3.476}, "sites": [["Ti", "1a", 0, 0, 0], ["Fe", "3j", 0.5408, 0.4592, 0], ["Fe", "3k", 0.2011, 0.7989, 0.5], ["P", "1c", "1/3", "2/3", 0], ["P", "3k", 0.8213, 0.1787, 0.5]], "relaxed_in": "r²SCAN", "starting_structure": "a guess, made by putting other elements into another crystal's structure, and relaxing or resizing it with learned potentials"}, "ground_state": {"method": "r²SCAN", "program": "dft", "energy_above_hull_meV_per_atom": 56}, "notes_on_the_results": {"notes": ["By their coarse meshes of k-points, the list's energies can be several meV off.", "Spins are parallel out to 2.59 Å, and opposed in half of the Fe1–Fe2 pairs at 2.69 Å and in all of the Fe1–Fe1 pairs at 3.48 Å. The spins form (001) layers 1.7 Å apart, two up and two down.", "This is the lowest state found from 21 collinear starts. The list's distances and energies, per Fe, are from rougher runs with fewer k-points, on the structure relaxed from parallel spins. With the two compared states relaxed and with the full k-points, this state lies 14.1 meV per Fe below the state that parallel spins led to. Some spins of a parallel start turned over by themselves, so there is no relaxed parallel state to compare with. The list leaves out further states, from +21 up.", "In its magnetic order, a distortion shifts atoms by up to 0.04 Å, which is averaged out in the structure that is given."]}}